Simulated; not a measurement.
{"formula": "SrAgAu4", "space_group": "F-43m", "property": "orbital make-up of the electronic states", "method": {"name": "r²SCAN, with Löwdin's projections of the states", "program": "our DFT code", "known_error": "In our tests on 61 crystals, our DFT code and VASP agreed within 0.05 eV on a centre and 1 point on a share nine times in ten, but another choice of orbitals often changes a share by 10 to 60% of itself, and typically moves a centre by 0.1 eV, or by 0.3 for an early metal's d and 0.7 for a metal's p."}, "notes": ["Our DFT code projects the states on free atoms' orbitals, made orthogonal by Löwdin's method, and our own script averages over energy, so counts and shares are approximate.", "A shell's centre is the mean energy of the middle 80% of its filled states, over all its element's atoms, and its marks are the means around their 10% and 90% points. Its count includes its share of the bonds, so a formally empty shell has one too.", "Energies are from the Fermi level, and states are counted down to −12 eV. A shell may have gaps between its marks, so its centre is a mean and needn't be a level. Weight in a distant band can pull a mark far out, and the centre too.", "Densities of states are of both spins, and are converged to about 5%, except beside narrow peaks and in dips. Those at the Fermi level are averaged over about 0.1 eV, so beside a steep edge they take in its tail.", "The empty d shell of Sr is projected on for the shares, and not for the counts.", "The d shell of Sr is wide enough to take in part of the neighbours' states, so its weight at the Fermi level can be too high.", "These states are calculated without spin–orbit coupling, which would split Au 5d."], "caution": "Some of these results are doubtful; see the notes after them.", "values": {"filled_shells": {"Ag 4d": {"electrons_per_atom": 9.9, "centre_eV": -4.56, "lower_mark_eV": -5.6, "upper_mark_eV": -3.6}, "Au 5d": {"electrons_per_atom": 9.8, "centre_eV": -4.8, "lower_mark_eV": -6.5, "upper_mark_eV": -3.2}}, "states_at_the_fermi_level_per_eV_per_atom": 0.32, "mean_states_per_eV_per_atom_in_ranges_from_the_fermi_level": {"−1.5 to 0 eV": 0.22, "−0.3 to 0 eV": 0.26, "0 to 0.3 eV": 0.45, "0 to 1.5 eV": 0.33}, "shares_at_the_fermi_level_percent": {"Sr 4d": 19, "Au 5d": 19, "Ag 4d": 1, "the rest": 61}, "states_at_the_fermi_level_per_eV_per_atom_of_its_element": {"Sr 4d": 0.37, "Ag 4d": 0.014, "Au 5d": 0.091}}, "structure": {"cell": {"a": 7.907}, "sites": [["Sr", "4a", 0, 0, 0], ["Ag", "4c", 0.25, 0.25, 0.25], ["Au", "16e", 0.6244, 0.6244, 0.6244]], "relaxed_in": "r²SCAN", "starting_structure": "a calculated one from the Alexandria database"}, "ground_state": {"method": "r²SCAN", "program": "our DFT code", "energy_above_hull_meV_per_atom": 21, "magnetic_order": "none"}, "notes_on_the_results": {"notes": ["Within 1.5 eV of the Fermi level the density of states, per eV and atom and averaged over about 0.1 eV, is highest (0.54) at +0.30 eV. It stays above half of that from −0.08 to +0.97 eV. Within 1.5 eV of the Fermi level it is lowest (0.092) at the upper end of that range.", "The rest of the states lies in shells that aren't named, such as most elements' outer s, or in no orbital, as between the atoms. At the Fermi level it is so large that the named shells are a poor description. Most metals' empty p shells aren't projected on, so their neighbours' counts and shares take in part of that weight."]}, "run_times": {"this_property": ["Our DFT code, r²SCAN single point with density of states, 2 runs (6 atoms, 8×8×8 k-mesh, 15×15×15 k-mesh for the density of states): 36 to 38 s each on 4 vCPUs (AMD EPYC).", "Of these, the runs added for the analysis of the shells (methods run: r²SCAN) used 2.5 vCPU-minutes.", "Of these, the runs added for the analysis of the Fermi level (methods run: r²SCAN) used 2.4 vCPU-minutes.", "A calculation may also rest on runs that weren't added for it."]}}